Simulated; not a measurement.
{"formula": "Lu2Si2O7", "space_group": "C2/m", "property": "point defect", "of": {"defect": "Zr on Lu's site"}, "method": {"name": "r²SCAN supercell at one k-point, searched from several starting structures in PBEsol, corrected for its size, and set against HSE06's band edges, with the energies of the states that are stable or nearly so from a larger supercell of 132 atoms", "program": "VASP 6.6.1, with our DFT code for the band edges and the permittivity, and pydefect 0.10.1 for the correction", "known_error": "Twenty donors' levels were 0.15 eV from measured ones on average, but the seven deeper than 0.1 eV were 0.4 off and the worst 1.4; formation energies were 0.5 eV off for Schottky and Frenkel pairs, nearly all in halides, and a like calculation of neutral oxygen vacancies was 0.8 eV off; those tests had no larger supercell."}, "notes": ["Charges from +1 to −1 were calculated, in a supercell of 66 atoms whose images lie 9.5 Å apart. There, at one mean-value k-point, away from Γ, VASP relaxed 13 defect structures with PBEsol, and then, with r²SCAN, the best at each charge that the defect held. A relaxation stops, often at its first step in the second functional, once it is predicted to gain under 4 meV more in the first or 8 meV in the second, and that gain is counted. One that runs out of steps may have up to 50 meV left. The size correction (after Kumagai and Oba) uses a static permittivity of 7.8 to 9.3 by axis.", "Where Zr has a partly filled d or f shell, its levels are less sure, since r²SCAN misplaces such a shell.", "The remaining notes are on the crystal's structure and ground state.", "The gap in r²SCAN is typically 20 to 30% too narrow, by our tests."], "caution": "Some of these results are doubtful; see the notes after them.", "values": {"host_band_gap_eV": 6.54, "stable_charges": [1, 0], "transition_levels": [{"charges": "+1/0", "above_valence_band_eV": 5.25, "below_conduction_band_eV": 1.29}], "formation_energy_with_fermi_level_at_valence_band_top_eV": {"+1": -3.79, "0": 1.46, "-1": 8.1}, "formation_energy_with_fermi_level_in_mid_gap_eV": -0.52, "growth_for_these_energies": {"favours_the_defect": "most", "chemical_potentials_from_elements_at_0_K_eV": {"Zr": -1.94, "Lu": -2.9}, "in_equilibrium_with": ["solid ZrSi from the Materials Project", "solid ZrSiO₄ from the Materials Project"]}, "unpaired_electrons": {"+1": 0, "0": 1}, "capture_of_a_carrier": {"charge_before": 0, "captures": "hole", "zero_phonon_line_eV": 5.25, "relaxation_energy_eV": 1.1, "mean_phonon_energy_meV": 78, "huang_rhys_factor": 14.0, "classical_barrier_to_nonradiative_capture_eV": 3.94, "emission_peak_if_radiative_eV": 4.16, "emission_width_at_300_K_eV": 0.72}}, "structure": {"cell": {"a": 6.758, "b": 8.831, "c": 4.727, "beta": 102.09}, "sites": [["Lu", "4g", 0, 0.3076, 0], ["Si", "4i", 0.22, 0, 0.4113], ["O", "2c", 0, 0, 0.5], ["O", "4i", 0.3846, 0, 0.7153], ["O", "8j", 0.2362, 0.1515, 0.2197]], "relaxed_in": "r²SCAN", "starting_structure": "a measured one from the Crystallography Open Database"}, "ground_state": {"method": "r²SCAN", "program": "our DFT code", "energy_above_hull_meV_per_atom": 0, "magnetic_order": "none"}, "notes_on_the_results": {"notes": ["Aligned by the mean electrostatic potential, HSE06's valence-band top lies 0.88 eV below r²SCAN's, and its conduction-band bottom 0.34 eV above r²SCAN's, whose gap is 5.31 eV with the supercell's settings. Unless it is said below, a deep level stays put while those edges move, so its depth changes by that edge's shift.", "With r²SCAN, VASP also relaxed the states that are stable or nearly so in a larger supercell, of 132 atoms whose images lie 12.6 Å apart, and corrected them likewise. That changed their energies by +0.03 eV at +1, 0.00 eV at 0 and −0.04 eV at −1. The results include those changes, while the structures, the relaxation that follows a capture and any other state's energy are the first cell's. Counting from the valence-band top, the first cell alone gave (+1/0) at 5.29 eV.", "No negative state was found to be stable in the gap (though the crossing (0/−1) lies only 0.10 eV inside the conduction band).", "At a charge of +1, it has 6 O at 2.10 to 2.16 Å, where Lu had 6 O at 2.20 to 2.27 Å. At a charge of 0, with one unpaired electron and 92% of the atoms' spin on one Zr, it has 6 O at 2.16 to 2.25 Å, where Lu had 6 O at 2.20 to 2.27 Å.", "At a charge of 0 the defect can capture a hole from the valence-band top, which frees 5.25 eV. The atoms then move, by 1.7 amu^½ Å in mass-weighted distance, and give 1.10 eV to phonons, so the emission peaks at 4.16 eV. Of that relaxation, 0.42 eV is the correction for the cell's size, mostly for the ions' polarisation beyond it. The motion and its forces are only those within the cell. By the forces that set off that motion, the phonons' mean energy is 78 meV, and so the Huang–Rhys factor is 14. That makes the band 0.69 eV wide at half its height in the cold, and 0.72 eV at 300 K. The two states' parabolas cross 3.9 eV up, which is the classical barrier to capture without light. Any error in HSE06's gap passes into these energies. Stiff modes rule the phonons' mean energy, so the Huang–Rhys factor is a lower bound. The hole is taken from its band's edge, though by this method it first traps itself in this crystal, by 0.83 eV, which would lower the zero-phonon line by as much. In our tests in GaN, this method's emission peaks were 0.15 to 0.9 eV too low.", "O₂ is taken as no richer than at 1000 K and 1 bar, and all else is at 0 K. With the Fermi level less than 3.79 eV above the valence-band top its energy is below zero, so it would form until it had pushed the Fermi level back.", "Only the nearest neighbours are listed, so longer bonds may be left out. HSE06 often makes so wide a gap too narrow, by a few tenths of an eV or, in the widest, by over 2 eV, so levels may lie further from one edge or both than is given, and one just inside the true gap may be missed. The edges' error also passes into the formation energies of charged states, and of those with a shallow or localised carrier."]}, "run_times": {"this_property": ["Our DFT code, r²SCAN single point (11 atoms, 75 k-points): 6 s on 4 vCPUs (Intel Xeon 6975P-C).", "Our DFT code, HSE06 single point with band energies (11 atoms, 36 k-points, bands at 4 k-points): 41 s on 16 vCPUs (AMD EPYC).", "Our DFT code, r²SCAN single point with band energies (11 atoms, 144 k-points, bands at 4 k-points): 12 s on 4 vCPUs (AMD EPYC).", "Our DFT code, r²SCAN DFPT Γ-point phonons, permittivity and Born charges with their ground state (11 atoms, 75 k-points, further k-points of its own for the field's response): 27 s on 16 vCPUs (AMD EPYC).", "pydefect, finite-size charge corrections, 16 runs: 2 to 3 s each on 4 vCPUs, summing to 38 s.", "Its runs, timed or not, include those on the perfect crystal, and any on an element, but not those behind its hull of competing phases."]}}